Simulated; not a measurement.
{"formula": "CsRbTl2Cl8", "space_group": "I-4", "property": "electric field gradients and quadrupole couplings", "method": {"name": "r²SCAN+rVV10", "program": "dft", "known_error": "In our tests on 74 crystals, 83 quadrupole couplings of various elements lay typically 10% from the measured ones, and within 25% four times in five, though small ones can be far off."}, "notes": ["The gradients are for atoms at rest. Vzz is the tensor's principal value of largest size. A coupling is the size of eQVzz/h, for the isotope's tabulated quadrupole moment Q (Stone, IAEA, INDC(NDS)-0833, 2021). A site's number counts its element's sites in the structure's order.", "Spin–orbit coupling is left out, which can move the gradients at and beside Tl. In our tests it moved some heavy elements' by next to nothing, and Bi's in Bi₂Se₃ by over half.", "We haven't compared a gradient at Tl1 and Tl2 with measurement, so the known error doesn't cover it.", "The remaining notes are on the crystal's structure and ground state.", "The gap of a halide in r²SCAN+rVV10 is typically 25 to 35% too narrow, by our tests."], "structure": {"cell": {"a": 7.209, "c": 15.446}, "sites": [["Cs", "2a", 0, 0, 0], ["Rb", "2c", 0, 0.5, 0.25], ["Tl", "2b", 0, 0, 0.5], ["Tl", "2d", 0, 0.5, 0.75], ["Cl", "8g", 0.1581, 0.2328, 0.4102], ["Cl", "8g", 0.1736, 0.7286, 0.8356]], "relaxed_in": "r²SCAN+rVV10", "starting_structure": "a calculated one from the Alexandria database"}, "values": {"sites": {"Cs": {"Vzz_1e21_V_per_m2": 0.36, "asymmetry": 0.0, "isotope": "133Cs", "quadrupole_coupling_size_MHz": 0.03, "highest_NQR_line_MHz": 0.006}, "Rb": {"Vzz_1e21_V_per_m2": 0.3, "asymmetry": 0.0, "isotope": "87Rb", "quadrupole_coupling_size_MHz": 0.959, "highest_NQR_line_MHz": 0.479}, "Tl1": {"Vzz_1e21_V_per_m2": 2.31, "asymmetry": 0.0}, "Tl2": {"Vzz_1e21_V_per_m2": 7.12, "asymmetry": 0.0}, "Cl1": {"Vzz_1e21_V_per_m2": 20.7, "asymmetry": 0.02, "Vzz_axis": "towards a neighbouring Tl", "isotope": "35Cl", "quadrupole_coupling_size_MHz": 41.0, "highest_NQR_line_MHz": 20.5}, "Cl2": {"Vzz_1e21_V_per_m2": 20.6, "asymmetry": 0.05, "Vzz_axis": "towards a neighbouring Tl", "isotope": "35Cl", "quadrupole_coupling_size_MHz": 40.6, "highest_NQR_line_MHz": 20.3}}}, "ground_state": {"method": "r²SCAN+rVV10", "program": "dft", "energy_above_hull_meV_per_atom": 35, "magnetic_order": "none"}, "notes_on_the_results": {"notes": ["By Löwdin's projections, Cl1's p orbital along the axis of Vzz holds 1.59 electrons, and the two across it 1.92 each on average; Cl2's p orbital along the axis of Vzz holds 1.59 electrons, and the two across it 1.92 each on average. These counts move charge from anions to cations, so they compare only between sites with like neighbours, and to about 0.03 electron. In our tests such counts followed large changes of a gradient, but not always those of about 10%."]}, "run_times": {"this_property": ["r²SCAN+rVV10 single point with electric field gradients (12 atoms, 5×5×5 k-mesh): 55 s on 4 vCPUs (Intel Xeon).", "r²SCAN+rVV10 single point (12 atoms, 5×5×5 k-mesh): 84 s on 4 vCPUs (Intel Xeon).", "Together these used 9.3 vCPU-minutes."]}}